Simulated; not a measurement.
{"material": "amorphous SiO₂/largely crystalline HfO₂ with an oxide layer of 50% Ge and 50% V, at 3.6×10¹⁴ cations/cm²", "family": "thinner and thicker dipole layers between amorphous silica and largely crystalline hafnia", "design": {"dopant": "V", "codopant": "Ge", "share": 50, "cations": 4}, "added_cations_1e14_per_cm2": {"Ge": 1.81, "V": 1.81}, "method": "Learned potentials made this structure. NEP89 quenched the two films, and PET-MAD relaxed them, and then, with every mass set to 25 u, melted the middle of the stack at 5000 K, held it at 3200 K for 4.5 ps, cooled it to 1400 K in 9 ps and then to 100 K, and relaxed it. r²SCAN at 500 eV (PAW, Γ point, dipole correction) then relaxed it for up to 12 steps, towards 0.12 eV/Å. Atoms tagged 0 stayed where the potentials put them, and those tagged 2 moved as one body. The undoped stacks' and crystalline oxides' values were calculated beforehand in the DFT code, with the same PAW files. A threshold shift is the vacuum step of a blank, which is the same stack with a layer of HfO₂, less this stack's. The blank's layer has as many cations as this one. What HSE06 adds to the blank is taken from a blank with eight. No cell was tested for whether bonds still join the silica to the hafnia.", "check_against_measurements": "At this dose the method failed its check. With La, Al and Y, mean shifts from the blank were 0.165 V off, where predicting no shift gives 0.166, though the three came out in the measured order. From the stack with no layer, which wasn't the check's zero, they were 0.05 V off. The measured values were interpolated or scaled from other doses, and the other elements and quantities are unchecked at this one. No measured shift was compared for Ge. No measured shift was compared for V.", "limits": "There is no silicon channel, gate metal or fixed charge, and the layer was put at the interface by hand. The potentials have no explicit long-range electrostatics. PET-MAD's energies favour large dipoles more than r²SCAN's do, so it probably exaggerates differences between layers. The slab's free faces can set its gap. The melt's height is fixed by an assumed volume for each oxide, which the added thickness mostly repeats.", "note": "This is one small glass. Its step scatters from glass to glass by 0.6 to 1.2 V, depending on the layer, so only the mean of many is a prediction. A state's shares are as the DFT code divides it among the atoms, and another division would give other shares.", "zero_of_the_shifts": "The blank only adds HfO₂ to HfO₂, which should shift nothing, yet its vacuum step lies 0.21 ± 0.05 V from that of the stack with no layer, for an unknown cause. So the zero of these shifts is unsure by about that much, and those from the blank were mostly more negative than the measured ones. This layer's mean shift is negative from the blank and positive from the stack with no layer, so the calculation doesn't show which way it moves a threshold.", "threshold_shift_of_all_cells_V": {"mean": -0.14, "standard_error": 0.072, "cells": 121, "mean_from_the_stack_with_no_layer": 0.063}, "r2SCAN": {"vacuum_step_hafnia_less_silica_eV": -0.174, "slab_gap_eV": 2.658, "highest_filled_state_shares": {"O": 0.96, "Si": 0.0, "Hf": 0.04, "Ge": 0.0, "V": 0.0}, "lowest_empty_state_shares": {"O": 0.27, "Si": 0.0, "Hf": 0.06, "Ge": 0.0, "V": 0.66}, "threshold_shift_V": -0.909, "largest_force_left_eV_per_angstrom": 0.103, "dopants": {"Ge": {"effective_coordination_number": 4.32, "oxygen_bond_angstrom": 1.814, "share_of_its_oxygens_on_Si": 0.0, "share_of_its_oxygens_on_Hf": 1.0}, "V": {"effective_coordination_number": 3.87, "oxygen_bond_angstrom": 1.705, "share_of_its_oxygens_on_Si": 0.0, "share_of_its_oxygens_on_Hf": 1.0}}, "Si_O_Si_bridges": 47, "oxygens_on_one_Si": 2, "O_O_bonds": 0}, "structure_from_the_learned_potentials": {"cell_angstrom": [10.5, 10.5, 28.0], "elements": "O O Si Si Si Si O Si O O O Si O O O O O O O O Si Si Si Si O O O O O O O Si O O O O O O Si O Si O O O Si Si Si Si O O Si Si Si O O O Si O O O O O O Si Si Si O O O O O O Hf O O O Hf O Hf O O Hf Hf O Hf O O O O Hf O Hf Hf O O O O O O O O O O O O O O O O Hf O O Hf Hf O Hf O O O O Hf Hf Hf O Hf Hf Hf Hf O O O O O O Hf O O O O Hf Hf O O Hf Ge O O V O O Ge O O O V O O", "tags": "0100001111100111010100100100001000100110110110111110111110110001001100001121112222212221222111221122212121111112122221121212122112112221121121211111111111111", "positions_angstrom": [[1.488, 1.186, 6.891], [3.836, 1.546, 9.834], [5.208, 3.607, 6.235], [2.001, 6.512, 8.456], [0.108, 1.765, 7.586], [2.524, 10.424, 6.665], [0.483, 3.594, 10.988], [8.528, 0.618, 11.483], [4.717, 5.059, 10.212], [4.014, 0.588, 12.316], [7.386, 1.494, 10.747], [10.142, 4.735, 7.885], [2.964, 9.984, 8.184], [9.016, 7.513, 10.03], [4.465, 9.573, 10.23], [9.284, 1.369, 14.7], [0.076, 7.246, 5.092], [8.15, 7.775, 12.577], [6.92, 10.474, 6.104], [5.465, 8.894, 12.673], [5.449, 0.636, 6.438], [6.545, 5.991, 6.377], [4.61, 4.362, 11.727], [3.738, 6.014, 6.1], [5.057, 3.62, 7.852], [6.82, 3.755, 9.543], [7.717, 6.801, 5.621], [5.443, 2.107, 5.758], [2.614, 6.814, 5.267], [1.752, 9.341, 5.733], [2.13, 7.168, 9.927], [5.653, 4.68, 8.915], [9.348, 0.839, 7.076], [1.266, 7.563, 7.46], [6.891, 8.843, 10.588], [9.539, 5.99, 7.065], [3.376, 6.123, 7.685], [2.917, 8.583, 12.063], [9.62, 4.438, 10.809], [9.103, 8.836, 6.206], [4.2, 9.521, 11.834], [0.184, 1.696, 9.212], [10.342, 3.314, 7.105], [9.803, 1.495, 11.84], [7.092, 3.068, 10.948], [9.23, 7.217, 6.021], [3.299, 1.722, 11.359], [7.002, 8.927, 12.199], [6.826, 4.476, 15.056], [9.267, 4.587, 9.248], [0.441, 1.982, 10.798], [4.172, 0.146, 9.063], [1.889, 7.452, 11.525], [8.396, 3.759, 11.585], [9.85, 5.765, 11.73], [0.37, 8.072, 11.863], [9.453, 7.338, 11.6], [7.96, 9.428, 8.301], [1.759, 1.274, 11.33], [9.176, 10.024, 10.48], [6.523, 4.466, 5.809], [3.907, 4.44, 5.672], [3.986, 0.092, 5.918], [8.259, 8.921, 9.743], [1.427, 7.761, 5.843], [8.323, 10.082, 6.874], [4.656, 5.421, 12.931], [1.977, 6.075, 12.332], [5.176, 6.732, 5.91], [1.083, 5.178, 8.496], [6.45, 5.825, 8.027], [5.37, 0.556, 8.057], [4.22, 1.691, 15.423], [10.012, 8.046, 16.41], [7.537, 4.258, 21.086], [9.206, 0.293, 19.218], [0.717, 5.517, 13.789], [9.242, 5.419, 19.259], [7.538, 8.039, 22.465], [0.543, 6.792, 20.884], [4.038, 4.263, 21.096], [5.788, 5.374, 21.369], [4.036, 8.041, 22.471], [1.119, 2.79, 17.535], [5.788, 0.13, 21.378], [0.538, 4.262, 21.095], [9.288, 1.493, 22.858], [4.633, 8.362, 18.449], [2.287, 1.498, 22.865], [4.037, 2.794, 22.489], [5.788, 1.495, 22.855], [0.566, 1.227, 18.712], [7.746, 6.746, 18.801], [0.086, 0.311, 17.023], [2.288, 9.19, 22.902], [2.288, 3.942, 22.908], [2.281, 5.242, 19.219], [7.005, 3.414, 17.77], [9.284, 3.938, 22.907], [0.541, 9.516, 21.086], [4.03, 1.544, 20.902], [9.001, 8.211, 18.923], [2.286, 6.747, 22.849], [3.384, 3.274, 11.805], [7.536, 1.54, 20.9], [9.562, 2.775, 19.006], [0.444, 5.53, 17.062], [5.777, 5.844, 19.18], [9.498, 6.321, 14.318], [3.916, 6.518, 18.722], [2.272, 1.366, 15.086], [4.026, 6.792, 20.885], [7.702, 1.8, 18.829], [0.54, 8.04, 22.47], [5.79, 9.186, 22.897], [2.288, 0.136, 21.383], [7.538, 9.513, 21.079], [7.081, 8.176, 17.295], [6.165, 7.309, 15.018], [4.036, 9.517, 21.086], [0.494, 2.11, 15.544], [0.538, 2.793, 22.49], [4.233, 10.454, 18.366], [9.289, 6.743, 22.837], [0.416, 4.399, 18.691], [9.288, 5.374, 21.369], [2.287, 5.38, 21.374], [5.044, 5.356, 14.888], [4.652, 9.705, 16.36], [5.791, 3.94, 22.908], [1.758, 6.69, 15.079], [4.185, 1.601, 17.319], [5.786, 6.746, 22.836], [0.54, 1.545, 20.903], [7.538, 2.791, 22.486], [9.223, 3.484, 16.227], [4.526, 6.464, 16.67], [9.286, 9.183, 22.895], [8.089, 5.929, 16.854], [8.201, 7.405, 15.299], [9.289, 0.13, 21.378], [5.868, 3.339, 11.937], [7.536, 6.786, 20.882], [8.996, 9.547, 17.485], [7.769, 0.703, 15.233], [7.794, 0.75, 17.084], [2.322, 0.248, 19.172], [0.998, 7.055, 16.587], [2.129, 7.533, 17.688], [0.792, 3.706, 14.384], [5.39, 8.123, 16.599], [8.172, 9.447, 15.311], [6.198, 1.279, 14.831], [5.961, 0.484, 19.229], [7.791, 4.223, 16.474], [7.737, 10.317, 12.663], [4.195, 3.662, 15.269]]}, "structure_after_r2SCAN": {"cell_angstrom": [10.5, 10.5, 28.0], "elements": "O O Si Si Si Si O Si O O O Si O O O O O O O O Si Si Si Si O O O O O O O Si O O O O O O Si O Si O O O Si Si Si Si O O Si Si Si O O O Si O O O O O O Si Si Si O O O O O O Hf O O O Hf O Hf O O Hf Hf O Hf O O O O Hf O Hf Hf O O O O O O O O O O O O O O O O Hf O O Hf Hf O Hf O O O O Hf Hf Hf O Hf Hf Hf Hf O O O O O O Hf O O O O Hf Hf O O Hf Ge O O V O O Ge O O O V O O", "tags": "0100001111100111010100100100001000100110110110111110111110110001001100001121112222212221222111221122212121111112122221121212122112112221121121211111111111111", "positions_angstrom": [[1.488, 1.186, 6.891], [3.85, 1.533, 9.847], [5.208, 3.607, 6.235], [2.001, 6.512, 8.456], [0.108, 1.765, 7.586], [2.524, 10.424, 6.665], [0.521, 3.558, 10.975], [8.596, 0.588, 11.442], [4.724, 5.028, 10.217], [4.102, 0.546, 12.304], [7.455, 1.469, 10.71], [10.142, 4.735, 7.885], [2.964, 9.984, 8.184], [9.164, 7.514, 9.984], [4.548, 9.565, 10.204], [9.64, 1.133, 14.609], [0.076, 7.246, 5.092], [8.3, 7.7, 12.551], [6.92, 10.474, 6.104], [5.58, 8.861, 12.651], [5.449, 0.636, 6.438], [6.545, 5.991, 6.377], [4.646, 4.313, 11.726], [3.738, 6.014, 6.1], [5.057, 3.62, 7.852], [6.833, 3.747, 9.52], [7.717, 6.801, 5.621], [5.443, 2.107, 5.758], [2.614, 6.814, 5.267], [1.752, 9.341, 5.733], [2.189, 7.217, 9.882], [5.653, 4.68, 8.915], [9.348, 0.839, 7.076], [1.266, 7.563, 7.46], [7.001, 8.739, 10.588], [9.539, 5.99, 7.065], [3.376, 6.123, 7.685], [3.045, 8.527, 12.053], [9.656, 4.401, 10.788], [9.103, 8.836, 6.206], [4.312, 9.483, 11.814], [0.22, 1.677, 9.205], [10.342, 3.314, 7.105], [9.847, 1.478, 11.829], [7.127, 3.037, 10.913], [9.23, 7.217, 6.021], [3.346, 1.686, 11.388], [7.124, 8.841, 12.2], [7.146, 4.29, 14.945], [9.27, 4.545, 9.234], [0.493, 1.945, 10.793], [4.172, 0.146, 9.063], [2.008, 7.418, 11.494], [8.414, 3.756, 11.564], [9.962, 5.733, 11.643], [0.5, 8.031, 11.854], [9.594, 7.302, 11.558], [7.96, 9.428, 8.301], [1.804, 1.236, 11.34], [9.25, 10.02, 10.419], [6.523, 4.466, 5.809], [3.907, 4.44, 5.672], [3.986, 0.092, 5.918], [8.345, 8.889, 9.717], [1.427, 7.761, 5.843], [8.323, 10.082, 6.874], [4.786, 5.355, 12.93], [2.133, 5.989, 12.184], [5.176, 6.732, 5.91], [1.083, 5.178, 8.496], [6.45, 5.825, 8.027], [5.37, 0.556, 8.057], [4.568, 1.447, 15.342], [10.362, 7.822, 16.275], [7.931, 4.027, 20.971], [9.595, 0.07, 19.101], [0.978, 5.281, 13.67], [9.622, 5.191, 19.141], [7.932, 7.808, 22.35], [0.936, 6.562, 20.769], [4.432, 4.033, 20.981], [6.182, 5.144, 21.254], [4.43, 7.811, 22.356], [1.48, 2.573, 17.412], [6.182, -0.1, 21.263], [0.932, 4.032, 20.98], [9.681, 1.262, 22.743], [4.961, 8.153, 18.322], [2.681, 1.267, 22.75], [4.431, 2.563, 22.374], [6.182, 1.264, 22.74], [0.945, 1.003, 18.597], [8.136, 6.519, 18.696], [0.467, 0.093, 16.904], [2.682, 8.959, 22.787], [2.682, 3.712, 22.793], [2.671, 5.02, 19.1], [7.373, 3.19, 17.653], [9.678, 3.708, 22.792], [0.934, 9.286, 20.97], [4.424, 1.314, 20.787], [9.386, 7.988, 18.788], [2.68, 6.517, 22.734], [3.412, 3.239, 11.829], [7.93, 1.31, 20.785], [9.94, 2.553, 18.885], [0.774, 5.303, 16.958], [6.158, 5.627, 19.061], [9.774, 6.086, 14.218], [4.298, 6.285, 18.632], [2.623, 1.137, 14.98], [4.42, 6.562, 20.77], [8.088, 1.581, 18.727], [0.934, 7.809, 22.355], [6.184, 8.955, 22.782], [2.682, -0.095, 21.268], [7.932, 9.282, 20.964], [7.421, 7.948, 17.197], [6.479, 7.135, 14.912], [4.43, 9.286, 20.97], [0.853, 1.879, 15.441], [0.931, 2.562, 22.375], [4.607, 10.262, 18.284], [9.683, 6.512, 22.722], [0.797, 4.178, 18.587], [9.682, 5.143, 21.254], [2.681, 5.149, 21.259], [5.34, 5.142, 14.836], [5.02, 9.522, 16.258], [6.185, 3.709, 22.793], [2.073, 6.403, 14.937], [4.521, 1.403, 17.237], [6.18, 6.515, 22.721], [0.933, 1.314, 20.788], [7.932, 2.56, 22.371], [9.562, 3.266, 16.074], [4.878, 6.234, 16.576], [9.68, 8.953, 22.78], [8.436, 5.703, 16.754], [8.505, 7.19, 15.211], [9.683, -0.101, 21.263], [5.882, 3.251, 11.884], [7.93, 6.556, 20.766], [9.377, 9.329, 17.366], [8.121, 0.483, 15.146], [8.159, 0.524, 16.983], [2.694, 0.025, 19.064], [1.333, 6.816, 16.451], [2.469, 7.302, 17.537], [1.12, 3.464, 14.237], [5.728, 7.925, 16.512], [8.516, 9.228, 15.201], [6.551, 1.079, 14.756], [6.353, 0.258, 19.113], [8.136, 4.005, 16.349], [7.858, 10.242, 12.617], [4.543, 3.42, 15.148]]}, "run_times": ["melt and quench of 2 cells with the learned potential PET-MAD, 64 runs (157 atoms): 1,964 to 4,456 s each on 4 vCPUs (AMD EPYC, Intel Xeon).", "r²SCAN relaxation, 128 runs (157 atoms): 90 to 927 s each on 16 vCPUs (AMD EPYC, Intel Xeon).", "HSE06 single point, 4 runs (157 atoms): 409 to 701 s each on 16 vCPUs (AMD EPYC)."]}